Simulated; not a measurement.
{"formula": "LaAuGa2", "space_group": "Cmcm", "property": "relaxed structure and formation energy", "method": {"name": "r²SCAN", "program": "our DFT code", "known_error": "On alloys and other crystals with few anions or none in our tests, it missed measured formation enthalpies by 0.05 eV per atom and volumes by 1.5% on average. Its competing phases and elements may have used any of our builds. Put on one zero, their energies agreed within 0.13 meV per atom in nine of ten, but about one magnetic run in fifty ended in another state."}, "notes": ["A learned potential took the relaxation's first steps, and DFT finished it. No distortion of lower symmetry was looked for, except any that an order of spins or orbitals brings, so the crystal may be unstable against one.", "The values with spin–orbit coupling rest on a further run, with no atom moved. All the others leave it out. In our tests on six compounds, our DFT code and VASP differed by 0.01 eV per atom on average in the coupling's effect on the formation energy.", "The hull is built from a list of measured and predicted phases of these elements, in the same method. Most of those were relaxed by a learned potential and then loosely by DFT, which in a few left the potential's cell as it was.", "In our tests the cohesive energies of 22 transition metals missed by 0.4 eV per atom on average, and a compound carries its elements' errors in proportion.", "The states at the Fermi level are averaged over about 0.1 eV.", "A label such as Ga1 counts that element's sites, in the structure's order.", "The formation energy is relative to double hcp La, fcc Au and α-Ga.", "Our list of phases has no other structure of this formula, so none was compared."], "values": {"formation_energy_eV_per_atom": -0.788, "energy_above_hull_meV_per_atom": 9, "cohesive_energy_eV_per_atom": 4.05, "band_gap_eV": 0.0, "states_at_fermi_level_per_eV_per_atom": 0.47, "unenhanced_sommerfeld_coefficient_mJ_per_K2_per_mol_of_atoms": 1.11, "density_g_per_cm3": 8.94, "volume_Å3_per_atom": 22.06, "magnetic_order": "none", "formation_energy_with_spin_orbit_eV_per_atom": -0.809, "band_gap_with_spin_orbit_eV": 0.0, "states_at_fermi_level_with_spin_orbit_per_eV_per_atom": 0.46, "dimensions_of_bonding": 3, "is_polar": false, "nearest_neighbours_Å": {"Ga–Ga": 2.5, "Au–Ga": 2.54, "La–Au": 3.33}, "neighbours": {"La": "4 Au at 3.33 Å and 10 Ga at 3.38 to 3.42 Å", "Au": "5 Ga (1 at 2.54, 2 at 2.61 and 2 at 2.62 Å) and 4 La at 3.33 Å", "Ga1": "2 Ga at 2.50 Å, 1 Au at 2.54 Å and 6 La (2 at 3.39 and 4 at 3.40 Å)", "Ga2": "4 Au (2 at 2.61 and 2 at 2.62 Å), 4 Ga at 3.11 Å and 4 La (2 at 3.38 and 2 at 3.42 Å) [distorted cuboctahedron]"}, "lowest_mixture_of_other_formulas": [{"formula": "La2Au3Ga5", "space_group": "Ibam", "share_of_atoms": 0.625, "formation_energy_eV_per_atom": -0.757, "structure_is_from": "Alexandria"}, {"formula": "LaGa2", "space_group": "P6/mmm", "share_of_atoms": 0.188, "formation_energy_eV_per_atom": -0.819, "structure_is_from": "the Materials Project"}, {"formula": "LaAuGa", "space_group": "Imm2", "share_of_atoms": 0.188, "formation_energy_eV_per_atom": -0.905, "structure_is_from": "Alexandria"}], "energy_above_that_mixture_meV_per_atom": 9}, "structure": {"cell": {"a": 4.427, "b": 18.237, "c": 4.372}, "sites": [["La", "4c", 0, 0.1077, 0.25], ["Au", "4c", 0, 0.3278, 0.25], ["Ga", "4c", 0, 0.467, 0.25], ["Ga", "4c", 0, 0.7508, 0.25]], "relaxed_in": "r²SCAN", "before_relaxation": {"source": "a calculated one from the Alexandria database", "space_group": "Cmcm", "cell": {"a": 4.414, "b": 18.465, "c": 4.419}, "sites": [["La", "4c", 0, 0.1078, 0.25], ["Au", "4c", 0, 0.3294, 0.25], ["Ga", "4c", 0, 0.4677, 0.25], ["Ga", "4c", 0, 0.7505, 0.25]]}}, "notes_on_the_results": {"notes": ["The relaxed crystal is itself among the listed phases, one from Alexandria.", "No lower state came from starting with parallel or opposed spins."]}, "run_times": {"relaxation_and_ground_state": ["The learned potential PET-MAD, first guess at the structure, which DFT may not use (8 atoms): 14 s on 4 vCPUs (AMD EPYC).", "Our DFT code, r²SCAN single point, 9 runs (8 atoms): from 8 s (196 k-points, light settings) to 26 s (196 k-points, spin-polarised, light settings) on 4 vCPUs (AMD EPYC), summing to 2.4 min.", "Our DFT code, r²SCAN single point, 4 runs (16 atoms, spin-polarised, light settings): from 13 s to 27 s (both of those: 98 k-points) on 16 vCPUs (AMD EPYC), summing to 79 s.", "Our DFT code, r²SCAN relaxation, 2 runs (8 atoms, 5 steps): 11 s (200 k-points) and 15 s (512 k-points) on 16 vCPUs (AMD EPYC).", "Our DFT code, r²SCAN single point with band energies (8 atoms, 270 k-points, bands at 238 k-points): 9 s on 16 vCPUs (AMD EPYC).", "Our DFT code, r²SCAN single point with density of states (8 atoms, 100 k-points, 800-point k-mesh for the density of states): 26 s on 4 vCPUs (AMD EPYC).", "Our DFT code, r²SCAN+SOC single point with density of states (8 atoms, 100 k-points, 800-point k-mesh for the density of states): 23 s on 16 vCPUs (AMD EPYC).", "Together these used 49 vCPU-minutes."]}}